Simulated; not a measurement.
{"formula": "Cu3(TeO3)2F2", "space_group": "C2/m", "property": "one free layer's structure and bands, and the energy to peel it off the crystal", "method": {"name": "r²SCAN+rVV10, with HSE06 for the gap that is marked so", "program": "dft", "known_error": "Layers with moments or a Hubbard U are all but untested against measurement, and in our tests of r²SCAN+rVV10 on others its exfoliation energies lay within the wide scatter of measurements for three crystals and 35% under the one measurement for a fourth, the gaps of 11 monolayers were on average a fifth narrower than tunnelling spectra give on a substrate (which itself narrows them), and the ionisation energies of three dichalcogenides were within 0.15 eV of the usual values on a substrate, so that with the narrow gaps their affinities came out 0.4 to 0.6 eV too large, while wide-gap BN's ionisation energy was 1.5 eV too small. Those tests were all without HSE06."}, "notes": ["The gap is called direct or indirect in the zone of the layer's magnetic cell.", "X lies along the layer's a, and Y along its b.", "Here k is in the reciprocal vectors of the layer's cell.", "The layer's other figures leave out spin–orbit coupling.", "The free layer keeps the order of spins that it has within the crystal, and no other was tried.", "The shortest contact between the crystal's layers is Te–F.", "The layer was relaxed with about 14 Å of vacuum between its images, keeping its symmetry, and wasn't tested for distortions or unstable vibrations. Its cell is converged to about 0.3% by its stress, with any steps made between relaxations in fixed cells.", "The space group and the ground state are the bulk crystal's, as are the sizes of the errors in the later notes, though their warnings about the method hold for the layer too.", "The remaining notes are on the crystal's structure and ground state.", "r²SCAN binds monovalent Cu in oxides too weakly against divalent Cu and the metal, by about 0.1 eV for each Cu atom in our test against measurement. So it makes Cu₂O unstable against CuO and Cu, though the real one is stable.", "Without a U, the gap in r²SCAN+rVV10 of a compound with moments on an open d shell can be several times too narrow.", "r²SCAN+rVV10 can choose the wrong magnetic order, or give one to a crystal that really has none."], "caution": "Some of these results are doubtful; see the notes after them.", "values": {"exfoliation_energy_meV_per_Å2": 28.7, "exfoliation_energy_meV_per_atom": 64, "layer_band_gap_eV": 1.35, "layer_gap_is_direct": null, "layer_least_direct_gap_eV": 1.38, "layer_least_direct_gap_at": "X", "layer_band_gap_hse06_eV": 3.45, "layer_band_gap_with_spin_orbit_eV": 1.34, "layer_ionisation_energy_eV": 5.64, "layer_electron_affinity_eV": 4.28, "layer_magnetic_order": "antiferromagnetic", "layer_thickness_between_outermost_nuclei_Å": 4.75, "layer_strain_when_freed_percent": {"least": -1.6, "greatest": -0.3}, "layer_spacing_in_the_crystal_Å": 6.39, "shortest_contact_between_layers_Å": 2.6}, "structure": {"free_layer": {"layer_group_in_its_standard_setting": "c2/m11", "cell": {"a": 6.201, "b": 9.245, "gamma": 90.0}, "columns": ["element", "x", "y", "height_Å", "moment_within_its_sphere_μB"], "atoms": [["Cu", 0.0, 0.6376, -0.997, 0.67], ["Cu", 0.5, 0.1376, -0.997, -0.67], ["Cu", 0.0, 0.0, 0.0, 0.6], ["Cu", 0.5, 0.5, 0.0, -0.6], ["Cu", 0.0, 0.3624, 0.997, 0.67], ["Cu", 0.5, 0.8624, 0.997, -0.67], ["Te", 0.0, 0.2347, -2.037, 0.0], ["Te", 0.5, 0.7347, -2.037, 0.0], ["Te", 0.0, 0.7653, 2.037, 0.0], ["Te", 0.5, 0.2653, 2.037, 0.0], ["O", 0.1959, 0.1194, -1.033, -0.01], ["O", 0.3041, 0.6194, -1.033, 0.01], ["O", 0.6959, 0.6194, -1.033, 0.01], ["O", 0.8041, 0.1194, -1.033, -0.01], ["O", 0.0, 0.3979, -0.994, 0.05], ["O", 0.5, 0.8979, -0.994, -0.05], ["O", 0.0, 0.6021, 0.994, 0.05], ["O", 0.5, 0.1021, 0.994, -0.05], ["O", 0.1959, 0.8806, 1.033, -0.01], ["O", 0.3041, 0.3806, 1.033, 0.01], ["O", 0.6959, 0.3806, 1.033, 0.01], ["O", 0.8041, 0.8806, 1.033, -0.01], ["F", 0.0, 0.7747, -2.374, 0.07], ["F", 0.5, 0.2747, -2.374, -0.07], ["F", 0.0, 0.2253, 2.374, 0.07], ["F", 0.5, 0.7253, 2.374, -0.07]], "relaxed_in": "r²SCAN+rVV10"}, "bulk_crystal": {"cell": {"a": 9.394, "b": 6.219, "c": 6.619, "beta": 105.11}, "sites": [["Cu", "2a", 0, 0, 0], ["Cu", "4i", 0.3989, 0, 0.1588], ["Te", "4i", 0.1764, 0, 0.6824], ["O", "4i", 0.3661, 0, 0.8503], ["O", "8j", 0.0889, 0.1957, 0.8403], ["F", "4i", 0.3215, 0, 0.3977]], "relaxed_in": "r²SCAN+rVV10", "starting_structure": "a calculated one from the Open Quantum Materials Database"}}, "ground_state": {"method": "r²SCAN+rVV10", "program": "dft", "energy_above_hull_meV_per_atom": 88, "magnetic_order": "antiferromagnetic"}, "notes_on_the_results": {"notes": ["The layer's gap comes out indirect, with its valence top at X and its conduction bottom at a point near k = (0.29, 0.5), but by under 0.1 eV, too little for the method to settle.", "In HSE06, by the DFT code, at the same positions and without spin–orbit coupling, the layer's gap is 3.45 eV. The crystal's gap in HSE06 is 3.15 eV.", "In the DFT code's r²SCAN+rVV10, the layer's gap is 1.34 eV with spin–orbit coupling and 1.35 eV without. The run with the coupling was started with the spins along the layer's normal.", "The cell given is the layer's magnetic one, with 2 times the area of its chemical cell."]}, "run_times": {"this_property": ["r²SCAN+rVV10 single point, 61 runs (26 atoms, spin-polarised): from 10 s to 27 s (both of those: 60 k-points) on 16 vCPUs, summing to 18 min.", "r²SCAN+rVV10 relaxation in a fixed cell, 5 runs (26 atoms, 12 k-points, spin-polarised, cell with vacuum): from 22 s (5 steps) to 32 s (8 steps) on 16 vCPUs (AMD EPYC), summing to 2.2 min.", "r²SCAN+rVV10 single point with band energies, 5 runs (26 atoms, spin-polarised, cell with vacuum): from 26 s (8 k-points, bands at 13 k-points) to 53 s (12 k-points, bands at 46 k-points) on 16 vCPUs (AMD EPYC), summing to 3.9 min.", "HSE06 single point with band energies (26 atoms, 6 k-points, bands at 2 k-points, spin-polarised, cell with vacuum): 57 s on 32 vCPUs (AMD EPYC).", "HSE06 single point with band energies (26 atoms, 24 k-points, bands at 2 k-points, spin-polarised): 46 s on 16 vCPUs (AMD EPYC).", "r²SCAN+rVV10+SOC single point with band energies (26 atoms, 8 k-points, bands at 13 k-points, cell with vacuum): 74 s on 16 vCPUs (AMD EPYC).", "Together these used 7.4 vCPU-hours."]}}